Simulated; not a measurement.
{"formula": "Fe3RhIr2", "space_group": "Cmmm", "property": "magnetic ground state among collinear orders", "method": {"name": "r²SCAN", "program": "dft", "known_error": "On metals of V to Ni other than oxides and halides in our tests, it told rightly whether a magnet has a net moment or is an antiferromagnet in 82 of 96, made strong magnets' net moments 14% too large on average, and gave moments to 13 of 22 that have no magnetic order. Its competing phases and elements may have used any of our builds. Put on one zero, their energies agreed within 0.13 meV per atom in nine of ten, but about one magnetic run in fifty ended in another state."}, "notes": ["The moments are spins alone, and a site's is that within a sphere whose radius is about 0.4 of its atom's shortest bond.", "A label such as Fe1 counts that element's sites, in the structure's order.", "The values with spin–orbit coupling rest on a further run, with no atom moved and the spins started along c. All the others leave it out.", "r²SCAN puts the magnetic metals Cr, Fe and Co too low in energy beside many of their compounds, so one that has been made can seem unstable, most of all where that element is among its competing phases.", "Plain r²SCAN's moments in the antiferromagnetic metals that we tested were about right where the measured ones are large, but 1 to 2 μB too high where those are about 2 μB or less. Plain r²SCAN also gives moments, small or large, to many metals that have no magnetic order."], "caution": "Some of these results are doubtful; see the notes after them.", "structure": {"cell": {"a": 4.219, "b": 12.652, "c": 2.994}, "sites": [["Fe", "2a", 0, 0, 0], ["Fe", "4i", 0, 0.3335, 0], ["Rh", "2c", 0.5, 0, 0.5], ["Ir", "4j", 0, 0.1662, 0.5]], "relaxed_in": "r²SCAN", "starting_structure": "a calculated one from the Alexandria database"}, "values": {"magnetic_order": "antiferromagnetic", "kind_of_order_is_decided_in_this_method": true, "net_moment_μB_per_formula_unit": 0.0, "site_moments_μB": {"Fe1": [3.39, -3.39], "Fe2": [3.37, -3.37]}, "with_spin_orbit": {"sizes_of_spin_moments_μB": {"Fe": 3.37}}, "without_it_on_the_same_k_points": {"sizes_of_spin_moments_μB": {"Fe": 3.38}}, "list_of_orders": [{"order": "the ground state's order (spins opposed in all of the Fe1–Fe1 pairs at 3.00 Å, all of the Fe2–Fe2 pairs at 3.00 Å and all of the Fe1–Fe2 pairs at 3.01 Å)", "energy_meV_per_magnetic_atom": -64}, {"order": "spins opposed in all of the Fe1–Fe1 pairs at 3.00 Å, half of the Fe2–Fe2 pairs at 3.00 Å and none of the Fe1–Fe2 pairs at 3.01 Å", "energy_meV_per_magnetic_atom": -5.5}, {"order": "spins opposed in none of the Fe1–Fe1 pairs at 3.00 Å, 1/4 of the Fe2–Fe2 pairs at 3.00 Å and half of the Fe1–Fe2 pairs at 3.01 Å", "energy_meV_per_magnetic_atom": -1.3}, {"order": "parallel spins", "energy_meV_per_magnetic_atom": 0}]}, "ground_state": {"method": "r²SCAN", "program": "dft", "energy_above_hull_meV_per_atom": 4}, "notes_on_the_results": {"notes": ["By their coarse meshes of k-points, the list's energies can be several meV off.", "The crystal's relaxation moved far from the starting structure.", "Spins are opposed in all of the Fe1–Fe2 pairs at 2.98 Å and in all of the Fe2–Fe2 pairs at 2.99 Å.", "This is the lowest state found from 20 collinear starts. The list's distances and energies, per Fe, are from rougher runs with fewer k-points, on the structure relaxed from parallel spins. With the two compared states relaxed and with the full k-points, this state lies 68 meV per Fe below parallel spins. The list leaves out further states, from +53 up."]}}